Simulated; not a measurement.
{"formula": "ZnTe", "space_group": "F-43m", "property": "relaxed structure and ground state", "method": {"name": "revPBE+D3", "program": "dft", "in_general": "The crystal is relaxed with density functional theory in a plane-wave PAW code, using revPBE+D3, with spin. That is revPBE, a GGA functional, with the D3(BJ) correction for dispersion forces. DFT starts from a learned potential's guess (PET-MAD or PET-OMat) where that lies near the starting structure, and from the starting structure too where the guess goes far. A few collinear magnetic orders are tried wherever a moment survives, and the relaxation keeps the starting symmetry unless such an order lowers it. All this is at 0 K, for perfectly ordered crystals, without zero-point energy, spin–orbit coupling or a Hubbard U.", "caveats": ["Spin–orbit coupling, which is left out, may narrow this gap. In our tests on 257 tellurides, pooled over methods from PBE and r²SCAN to hybrids and G₀W₀, it took 0.2 eV off the gap in the median, and up to 0.6."]}, "structure": {"cell": {"a": 6.054}, "sites": [["Zn", "4a", 0, 0, 0], ["Te", "4c", 0.25, 0.25, 0.25]], "relaxed_in": "revPBE+D3", "starting_structure": "a measured one from the Crystallography Open Database", "before_relaxation": {"space_group": "F-43m", "cell": {"a": 6.079}, "sites": [["Zn", "4a", 0, 0, 0], ["Te", "4c", 0.25, 0.25, 0.25]]}}, "values": {"volume_Å3_per_atom": 27.74, "density_g_per_cm3": 5.78, "formation_energy_eV_per_atom": -0.324, "band_gap_eV": 1.46, "least_direct_gap_eV": 1.46, "magnetic_order": "none"}, "measured": ["Measured at an unlisted temperature: a = 6.089 Å (Juza et al., Zeitschrift für anorganische und allgemeine Chemie 285, 61, 1956; COD 1540181). The relaxed volume is 1.7% smaller.", "The calculation began from the structure of COD 1523214 (Baudour et al., Journal of Physics and Chemistry of Solids, 1989, doi:10.1016/0022-3697(89)90493-9)."], "notes_on_the_results": {"notes": ["Relaxed ZnTe: space group F-43m, 2 atoms in the primitive cell, 27.74 Å³ per atom, 5.78 g/cm³", "Neighbours: Zn has 4 Te at 2.62 Å [ZnTe₄ tetrahedron]. Te has 4 Zn at 2.62 Å.", "Formation energy: −0.324 eV per atom, from hcp Zn (space group P6_3/mmc) and trigonal Te (space group P3_121).", "Magnetism: no moments survive from a start with parallel spins.", "Band gap (revPBE+D3): 1.46 eV, direct, at Γ. Spin–orbit coupling, which is left out, may narrow this gap. In our tests on 257 tellurides, pooled over methods from PBE and r²SCAN to hybrids and G₀W₀, it took 0.2 eV off the gap in the median, and up to 0.6."]}, "run_times": {"this_calculation": ["revPBE+D3 single point, 2 runs (2 atoms): 1 s (9×9×9 k-mesh) and 3 s (6×6×6 k-mesh, spin-polarised) on 4 vCPUs (Intel Xeon).", "revPBE+D3 relaxation (2 atoms, 6×6×6 k-mesh, 4 steps): 3 s on 4 vCPUs (Intel Xeon).", "revPBE+D3 single point with band energies, 2 runs (2 atoms, 6×6×6 k-mesh): 1 s (bands at 45 k-points) and 1 s (bands at 9 k-points) on 4 vCPUs (Intel Xeon).", "s-dftd3, D3 dispersion energies at several volumes (2 atoms): 1 s on 4 vCPUs (AMD EPYC).", "Together these used 40 vCPU-seconds."]}}